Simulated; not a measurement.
{"formula": "Nb0.5Hf0.5B2", "space_group": "P6/mmm", "property": "random alloy", "of": {"alloy": "Nb1-xHfxB2", "x": 0.5}, "method": {"name": "r²SCAN on a special quasirandom cell of 60 atoms, at 0 K and without the entropy of mixing", "program": "The DFT code, and icet 4.0 for the arrangement", "known_error": "We have no test on such alloys, and in our tests on eight alloys of two metals, the mixing energy missed the measured or fitted one by 17 meV per atom on average, and by 48 in Cu–Au."}, "notes": ["Neither end member was found to have moments, and the cell was calculated without spin.", "The distances are means over each shared site's 12 nearest atoms.", "The formation energy is relative to hcp Hf, bcc Nb and α-rhombohedral B."], "structure": {"cell": {"a": 3.117, "c": 3.401}, "sites": [[{"Nb": 0.5, "Hf": 0.5}, "1a", 0, 0, 0], ["B", "2d", "1/3", "2/3", 0.5]], "relaxed_in": "r²SCAN", "starting_structure": "one between the relaxed NbB2 and HfB2, both begun in the structure of NbB2, which is a calculated one from the Materials Project"}, "values": {"mixing_energy_meV_per_atom": 0.0, "interaction_parameter_eV_per_shared_site": 0.0, "formation_energy_eV_per_atom": -0.912, "density_g_per_cm3": 9.13, "volume_Å3_per_atom": 9.54, "volume_above_vegards_law_percent": -0.1, "mean_nearest_neighbour_distances_Å": {"Nb–B": 2.47, "Hf–B": 2.48}}, "ground_state": {"method": "r²SCAN", "program": "dft", "energy_above_hull_meV_per_atom": 0}, "notes_on_the_results": {"notes": ["The mixing energy takes the end members on the cell's own k-points, and would be −0.1 meV per atom with them on their usual meshes. In our tests on small cells of metals, the k-points left errors of up to 4 meV per atom in the mixing energy.", "The structure is the supercell's average, in NbB2's symmetry, and the atoms lie up to 0.03 Å from its sites. A learned potential took the relaxation's first steps, and DFT finished it.", "Another structure of this formula, one from the Materials Project in space group Immm, lies 3 meV per atom below the crystal, which counts as a tie, and has nearly the same volume."]}, "run_times": {"this_property": ["r²SCAN single point, 10 runs (3 atoms): from 2 s (11×11×11 k-mesh, light settings) to 41 s (3,600 k-points) on 4 vCPUs (AMD EPYC), summing to 99 s.", "r²SCAN single point (60 atoms, 180 k-points): 3.3 min on 16 vCPUs (AMD EPYC).", "r²SCAN relaxation, 4 runs (3 atoms): from 4 s (1,584 k-points, 6 steps) to 21 s (8,379 k-points, 5 steps) on 4 vCPUs, summing to 46 s.", "r²SCAN relaxation (60 atoms, 80 k-points, 4 steps): 2.0 min on 16 vCPUs (AMD EPYC).", "r²SCAN single point with band energies, 2 runs (3 atoms): 6 s (2,028 k-points, bands at 540 k-points) and 11 s (1,617 k-points, bands at 500 k-points) on 4 vCPUs (AMD EPYC).", "The learned potential PET-MAD, first guess at the structure, which DFT may not use (3 atoms): 10 s on 4 vCPUs (Intel Xeon).", "The learned potential PET-MAD, relaxations of the shaken end members, with the choice of their supercell (60 atoms): 21 s on 4 vCPUs (Intel Xeon).", "icet and the learned potential PET-MAD, search for a special quasirandom structure, and its relaxation to start DFT from (60 atoms): 25 s on 4 vCPUs (Intel Xeon).", "Together these used 99 vCPU-minutes.", "Its runs, timed or not, include those on its pure end members."]}}